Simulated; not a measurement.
{"formula": "CaZn(AsO4)(OH)", "space_group": "P2_12_12_1", "property": "Raman spectrum", "method": {"name": "harmonic modes at Γ, from force constants, Born charges and Raman tensors by perturbation theory in r²SCAN, with Placzek's formula for a powder's areas at 532 nm and 300 K, off resonance", "program": "The DFT code, with our own scripts for the modes, their symmetries and their areas", "known_error": "In our tests on 40 insulators, half of 110 measured Raman lines were met within 1.4%, and nine in ten within 7%; the line of largest area was the one that is measured strongest in 8 of 10 crystals (whose spectra we took from memory), and no efficiency was set against a measured one."}, "notes": ["Strongest means of largest area. Widths aren't calculated, and a narrow line may stand taller.", "Only a few kinds of bond are examined in naming a mode's motion, so it may also stretch others.", "Stability away from Γ wasn't calculated.", "The remaining notes are on the crystal's structure and ground state.", "The gap in r²SCAN is typically 20 to 30% too narrow, by our tests."], "values": {"lines_allowed_by_symmetry": 105, "strongest_line_cm-1": 816, "strongest_line_percent_of_area": 32, "strongest_line_efficiency_1e-9_per_cm_per_sr": 170, "total_efficiency_1e-9_per_cm_per_sr": 540, "lines": [{"frequency_cm-1": 84, "symmetry": "B1", "area_percent_of_strongest": "<1", "kinetic_energy_and_motion": "Zn 47%, O 27%, Ca 18%"}, {"frequency_cm-1": 85, "symmetry": "A", "area_percent_of_strongest": 2, "kinetic_energy_and_motion": "Zn 79%"}, {"frequency_cm-1": 85, "symmetry": "B3", "area_percent_of_strongest": "<1", "kinetic_energy_and_motion": "Zn 85%"}, {"frequency_cm-1": 96, "symmetry": "A", "area_percent_of_strongest": "<1", "kinetic_energy_and_motion": "Zn 79%"}, {"frequency_cm-1": 100, "symmetry": "A", "area_percent_of_strongest": 3, "kinetic_energy_and_motion": "O 36%, As 31%, Zn 18%"}, {"frequency_cm-1": 100, "symmetry": "B3", "area_percent_of_strongest": 1, "kinetic_energy_and_motion": "Zn 71%, O 17%"}, {"frequency_cm-1": 103, "symmetry": "B1", "area_percent_of_strongest": "<1", "kinetic_energy_and_motion": "As 41%, Ca 34%, O 22%; shifts AsO₄ groups"}, {"frequency_cm-1": 106, "symmetry": "B2", "area_percent_of_strongest": "<1", "kinetic_energy_and_motion": "Zn 32%, Ca 25%, As 22%"}, {"frequency_cm-1": 110, "symmetry": "A", "area_percent_of_strongest": "<1", "kinetic_energy_and_motion": "O 37%, Ca 23%, As 23%"}, {"frequency_cm-1": 118, "symmetry": "B3", "area_percent_of_strongest": "<1", "kinetic_energy_and_motion": "O 37%, Zn 33%, As 23%"}, {"frequency_cm-1": 122, "symmetry": "A", "area_percent_of_strongest": "<1", "kinetic_energy_and_motion": "Zn 49%, Ca 29%, O 19%"}, {"frequency_cm-1": 133, "symmetry": "B1", "area_percent_of_strongest": "<1", "kinetic_energy_and_motion": "Zn 39%, As 34%, O 21%"}, {"frequency_cm-1": 136, "symmetry": "B2", "area_percent_of_strongest": "<1", "kinetic_energy_and_motion": "As 28%, Ca 26%, Zn 24%"}, {"frequency_cm-1": 139, "symmetry": "B3", "area_percent_of_strongest": "<1", "kinetic_energy_and_motion": "O 50%, Zn 26%, As 23%"}, {"frequency_cm-1": 141, "symmetry": "A", "area_percent_of_strongest": "<1", "kinetic_energy_and_motion": "Ca 44%, O 24%, As 22%"}, {"frequency_cm-1": 146, "symmetry": "B2", "area_percent_of_strongest": "<1", "kinetic_energy_and_motion": "Ca 42%, Zn 22%, O 19%"}, {"frequency_cm-1": 150, "symmetry": "A", "area_percent_of_strongest": "<1", "kinetic_energy_and_motion": "O 39%, As 33%, Ca 26%; shifts AsO₄ groups"}, {"frequency_cm-1": 155, "symmetry": "B2", "area_percent_of_strongest": "<1", "kinetic_energy_and_motion": "As 29%, O 29%, Zn 26%"}, {"frequency_cm-1": 162, "symmetry": "B1", "area_percent_of_strongest": "<1", "kinetic_energy_and_motion": "O 40%, Ca 35%"}, {"frequency_cm-1": 163, "symmetry": "B3", "area_percent_of_strongest": 1, "kinetic_energy_and_motion": "O 59%, As 24%"}, {"frequency_cm-1": 164, "symmetry": "A", "area_percent_of_strongest": "<1", "kinetic_energy_and_motion": "O 41%, Ca 32%, As 25%"}, {"frequency_cm-1": 166, "symmetry": "B2", "area_percent_of_strongest": "<1", "kinetic_energy_and_motion": "Zn 34%, Ca 29%, O 19%"}, {"frequency_cm-1": 168, "symmetry": "B2", "area_percent_of_strongest": "<1", "kinetic_energy_and_motion": "Ca 53%, O 34%"}, {"frequency_cm-1": 172, "symmetry": "B1", "area_percent_of_strongest": "<1", "kinetic_energy_and_motion": "O 66%, Zn 24%"}, {"frequency_cm-1": 174, "symmetry": "B3", "area_percent_of_strongest": "<1", "kinetic_energy_and_motion": "Ca 64%, O 21%"}, {"frequency_cm-1": 183, "symmetry": "B3", "area_percent_of_strongest": "<1", "kinetic_energy_and_motion": "O 57%, As 20%, Ca 19%"}, {"frequency_cm-1": 184, "symmetry": "B1", "area_percent_of_strongest": "<1", "kinetic_energy_and_motion": "Zn 49%, Ca 27%, O 20%"}, {"frequency_cm-1": 190, "symmetry": "A", "area_percent_of_strongest": 2, "kinetic_energy_and_motion": "O 56%, Ca 29%"}, {"frequency_cm-1": 195, "symmetry": "B2", "area_percent_of_strongest": "<1", "kinetic_energy_and_motion": "O 65%, Ca 18%"}, {"frequency_cm-1": 199, "symmetry": "B1", "area_percent_of_strongest": "<1", "kinetic_energy_and_motion": "O 36%, Ca 29%, As 21%"}, {"frequency_cm-1": 207, "symmetry": "B2", "area_percent_of_strongest": "<1", "kinetic_energy_and_motion": "O 86%; turns AsO₄ groups"}, {"frequency_cm-1": 208, "symmetry": "B1", "area_percent_of_strongest": 2, "kinetic_energy_and_motion": "O 63%, Ca 21%"}, {"frequency_cm-1": 209, "symmetry": "B3", "area_percent_of_strongest": "<1", "kinetic_energy_and_motion": "O 52%, Ca 23%, As 18%"}, {"frequency_cm-1": 210, "symmetry": "A", "area_percent_of_strongest": 4, "kinetic_energy_and_motion": "Ca 54%, O 40%"}, {"frequency_cm-1": 212, "symmetry": "B3", "area_percent_of_strongest": "<1", "kinetic_energy_and_motion": "Ca 71%, O 19%"}, {"frequency_cm-1": 223, "symmetry": "B2", "area_percent_of_strongest": "<1", "kinetic_energy_and_motion": "Zn 71%, O 25%"}, {"frequency_cm-1": 223, "symmetry": "B1", "area_percent_of_strongest": "<1", "kinetic_energy_and_motion": "O 46%, Ca 31%, As 15%"}, {"frequency_cm-1": 228, "symmetry": "A", "area_percent_of_strongest": 1, "kinetic_energy_and_motion": "O 66%, Ca 25%"}, {"frequency_cm-1": 228, "symmetry": "B3", "area_percent_of_strongest": 3, "kinetic_energy_and_motion": "Ca 59%, O 31%"}, {"frequency_cm-1": 260, "symmetry": "B2", "area_percent_of_strongest": "<1", "kinetic_energy_and_motion": "O 42%, Ca 35%"}, {"frequency_cm-1": 269, "symmetry": "B1", "area_percent_of_strongest": "<1", "kinetic_energy_and_motion": "Ca 54%, Zn 26%, O 19%"}, {"frequency_cm-1": 273, "symmetry": "B2", "area_percent_of_strongest": "<1", "kinetic_energy_and_motion": "O 79%; turns AsO₄ groups"}, {"frequency_cm-1": 279, "symmetry": "B1", "area_percent_of_strongest": "<1", "kinetic_energy_and_motion": "O 95%; turns AsO₄ groups"}, {"frequency_cm-1": 282, "symmetry": "A", "area_percent_of_strongest": 1, "kinetic_energy_and_motion": "O 92%; turns AsO₄ groups"}, {"frequency_cm-1": 292, "symmetry": "B3", "area_percent_of_strongest": "<1", "kinetic_energy_and_motion": "O 97%; turns AsO₄ groups"}, {"frequency_cm-1": 321, "symmetry": "A", "area_percent_of_strongest": 9, "kinetic_energy_and_motion": "O 90%; bends AsO₄ groups"}, {"frequency_cm-1": 325, "symmetry": "B3", "area_percent_of_strongest": "<1", "kinetic_energy_and_motion": "O 88%; bends AsO₄ groups"}, {"frequency_cm-1": 332, "symmetry": "B1", "area_percent_of_strongest": 7, "kinetic_energy_and_motion": "O 89%; bends AsO₄ groups"}, {"frequency_cm-1": 333, "symmetry": "B2", "area_percent_of_strongest": 2, "kinetic_energy_and_motion": "O 93%; bends AsO₄ groups"}, {"frequency_cm-1": 344, "symmetry": "A", "area_percent_of_strongest": 7, "kinetic_energy_and_motion": "O 87%; bends AsO₄ groups"}, {"frequency_cm-1": 349, "symmetry": "B2", "area_percent_of_strongest": 1, "kinetic_energy_and_motion": "O 77%, As 21%; bends AsO₄ groups"}, {"frequency_cm-1": 350, "symmetry": "A", "area_percent_of_strongest": 4, "kinetic_energy_and_motion": "O 84%; bends AsO₄ groups"}, {"frequency_cm-1": 351, "symmetry": "B3", "area_percent_of_strongest": "<1", "kinetic_energy_and_motion": "O 88%"}, {"frequency_cm-1": 352, "symmetry": "B2", "area_percent_of_strongest": "<1", "kinetic_energy_and_motion": "O 82%"}, {"frequency_cm-1": 372, "symmetry": "B1", "area_percent_of_strongest": 2, "kinetic_energy_and_motion": "O 86%; bends AsO₄ groups"}, {"frequency_cm-1": 381, "symmetry": "B3", "area_percent_of_strongest": "<1", "kinetic_energy_and_motion": "O 85%; bends AsO₄ groups"}, {"frequency_cm-1": 384, "symmetry": "A", "area_percent_of_strongest": 2, "kinetic_energy_and_motion": "O 88%; bends AsO₄ groups"}, {"frequency_cm-1": 389, "symmetry": "B1", "area_percent_of_strongest": "<1", "kinetic_energy_and_motion": "O 77%, As 20%; bends AsO₄ groups"}, {"frequency_cm-1": 391, "symmetry": "B2", "area_percent_of_strongest": "<1", "kinetic_energy_and_motion": "O 86%; bends AsO₄ groups"}, {"frequency_cm-1": 397, "symmetry": "B1", "area_percent_of_strongest": "<1", "kinetic_energy_and_motion": "O 80%; bends AsO₄ groups"}, {"frequency_cm-1": 412, "symmetry": "B2", "area_percent_of_strongest": 3, "kinetic_energy_and_motion": "O 85%; bends AsO₄ groups"}, {"frequency_cm-1": 415, "symmetry": "B1", "area_percent_of_strongest": "<1", "kinetic_energy_and_motion": "O 81%, As 16%; bends AsO₄ groups"}, {"frequency_cm-1": 421, "symmetry": "A", "area_percent_of_strongest": 1, "kinetic_energy_and_motion": "O 82%; bends AsO₄ groups"}, {"frequency_cm-1": 422, "symmetry": "B3", "area_percent_of_strongest": "<1", "kinetic_energy_and_motion": "O 77%, As 15%; bends AsO₄ groups"}, {"frequency_cm-1": 424, "symmetry": "B3", "area_percent_of_strongest": 1, "kinetic_energy_and_motion": "O 90%; bends AsO₄ groups"}, {"frequency_cm-1": 431, "symmetry": "A", "area_percent_of_strongest": 7, "kinetic_energy_and_motion": "O 75%"}, {"frequency_cm-1": 446, "symmetry": "B2", "area_percent_of_strongest": "<1", "kinetic_energy_and_motion": "O 82%; bends AsO₄ groups"}, {"frequency_cm-1": 447, "symmetry": "B3", "area_percent_of_strongest": "<1", "kinetic_energy_and_motion": "O 87%"}, {"frequency_cm-1": 453, "symmetry": "B1", "area_percent_of_strongest": "<1", "kinetic_energy_and_motion": "O 80%; bends AsO₄ groups"}, {"frequency_cm-1": 461, "symmetry": "B3", "area_percent_of_strongest": 2, "kinetic_energy_and_motion": "O 81%; bends AsO₄ groups"}, {"frequency_cm-1": 461, "symmetry": "A", "area_percent_of_strongest": 7, "kinetic_energy_and_motion": "O 88%; shifts OH groups"}, {"frequency_cm-1": 484, "symmetry": "B1", "area_percent_of_strongest": 1, "kinetic_energy_and_motion": "O 92%; shifts OH groups"}, {"frequency_cm-1": 492, "symmetry": "B2", "area_percent_of_strongest": 1, "kinetic_energy_and_motion": "O 91%; stretches Zn–O"}, {"frequency_cm-1": 525, "symmetry": "A", "area_percent_of_strongest": "<1", "kinetic_energy_and_motion": "O 79%, Zn 17%; shifts OH groups"}, {"frequency_cm-1": 525, "symmetry": "B3", "area_percent_of_strongest": "<1", "kinetic_energy_and_motion": "O 80%, Zn 16%; shifts OH groups"}, {"frequency_cm-1": 526, "symmetry": "B1", "area_percent_of_strongest": "<1", "kinetic_energy_and_motion": "O 75%, Zn 23%; shifts OH groups"}, {"frequency_cm-1": 527, "symmetry": "B2", "area_percent_of_strongest": "<1", "kinetic_energy_and_motion": "O 72%, Zn 25%; shifts OH groups"}, {"frequency_cm-1": 759, "symmetry": "A", "area_percent_of_strongest": 6, "kinetic_energy_and_motion": "O 82%, As 18%; stretches As–O antisymmetrically"}, {"frequency_cm-1": 763, "symmetry": "B2", "area_percent_of_strongest": 1, "kinetic_energy_and_motion": "O 84%, As 16%; stretches As–O antisymmetrically"}, {"frequency_cm-1": 766, "symmetry": "B1", "area_percent_of_strongest": "<1", "kinetic_energy_and_motion": "O 80%, As 20%; stretches As–O antisymmetrically"}, {"frequency_cm-1": 778, "symmetry": "B3", "area_percent_of_strongest": 4, "kinetic_energy_and_motion": "O 79%, As 21%; stretches As–O antisymmetrically"}, {"frequency_cm-1": 779, "symmetry": "A", "area_percent_of_strongest": 6, "kinetic_energy_and_motion": "O 79%, As 19%; stretches As–O antisymmetrically"}, {"frequency_cm-1": 786, "symmetry": "B3", "area_percent_of_strongest": 9, "kinetic_energy_and_motion": "O 88%; stretches As–O"}, {"frequency_cm-1": 786, "symmetry": "B2", "area_percent_of_strongest": 5, "kinetic_energy_and_motion": "O 85%; stretches As–O"}, {"frequency_cm-1": 789, "symmetry": "B1", "area_percent_of_strongest": "<1", "kinetic_energy_and_motion": "O 83%, As 16%; stretches As–O antisymmetrically"}, {"frequency_cm-1": 791, "symmetry": "B1", "area_percent_of_strongest": 2, "kinetic_energy_and_motion": "O 86%; stretches As–O"}, {"frequency_cm-1": 798, "symmetry": "A", "area_percent_of_strongest": 34, "kinetic_energy_and_motion": "O 86%; stretches As–O"}, {"frequency_cm-1": 803, "symmetry": "B2", "area_percent_of_strongest": 1, "kinetic_energy_and_motion": "O 80%, As 16%; stretches As–O antisymmetrically"}, {"frequency_cm-1": 812, "symmetry": "B3", "area_percent_of_strongest": "<1", "kinetic_energy_and_motion": "O 91%; stretches As–O"}, {"frequency_cm-1": 816, "symmetry": "A", "area_percent_of_strongest": 100, "kinetic_energy_and_motion": "O 93%; stretches As–O"}, {"frequency_cm-1": 826, "symmetry": "B2", "area_percent_of_strongest": "<1", "kinetic_energy_and_motion": "O 89%; stretches As–O"}, {"frequency_cm-1": 831, "symmetry": "B1", "area_percent_of_strongest": "<1", "kinetic_energy_and_motion": "O 88%; stretches As–O"}, {"frequency_cm-1": 851, "symmetry": "B3", "area_percent_of_strongest": "<1", "kinetic_energy_and_motion": "O 78%, As 20%; stretches As–O antisymmetrically"}, {"frequency_cm-1": 933, "symmetry": "A", "area_percent_of_strongest": "<1", "kinetic_energy_and_motion": "H 94%; turns OH groups"}, {"frequency_cm-1": 937, "symmetry": "B1", "area_percent_of_strongest": "<1", "kinetic_energy_and_motion": "H 93%; turns OH groups"}, {"frequency_cm-1": 948, "symmetry": "B3", "area_percent_of_strongest": "<1", "kinetic_energy_and_motion": "H 92%; turns OH groups"}, {"frequency_cm-1": 952, "symmetry": "B2", "area_percent_of_strongest": "<1", "kinetic_energy_and_motion": "H 89%; turns OH groups"}, {"frequency_cm-1": 1001, "symmetry": "B2", "area_percent_of_strongest": "<1", "kinetic_energy_and_motion": "H 95%; turns OH groups"}, {"frequency_cm-1": 1001, "symmetry": "B1", "area_percent_of_strongest": "<1", "kinetic_energy_and_motion": "H 95%; turns OH groups"}, {"frequency_cm-1": 1001, "symmetry": "B3", "area_percent_of_strongest": "<1", "kinetic_energy_and_motion": "H 95%; turns OH groups"}, {"frequency_cm-1": 1005, "symmetry": "A", "area_percent_of_strongest": "<1", "kinetic_energy_and_motion": "H 94%; turns OH groups"}, {"frequency_cm-1": 3414, "symmetry": "B1", "area_percent_of_strongest": "<1", "kinetic_energy_and_motion": "H 94%; stretches O–H"}, {"frequency_cm-1": 3417, "symmetry": "A", "area_percent_of_strongest": 43, "kinetic_energy_and_motion": "H 94%; stretches O–H"}, {"frequency_cm-1": 3418, "symmetry": "B2", "area_percent_of_strongest": 1, "kinetic_energy_and_motion": "H 94%; stretches O–H"}, {"frequency_cm-1": 3424, "symmetry": "B3", "area_percent_of_strongest": 8, "kinetic_energy_and_motion": "H 94%; stretches O–H"}], "optical_modes_by_where_symmetry_allows_them": {"Raman": "27A", "Raman and infrared": "26B1 + 26B2 + 26B3"}, "mean_electronic_permittivity": 3.25}, "structure": {"cell": {"a": 5.921, "b": 7.495, "c": 9.03}, "sites": [["Ca", "4a", 0.0239, 0.1308, 0.1718], ["Zn", "4a", 0.2423, 0.2643, 0.5062], ["H", "4a", 0.0215, -0.0061, 0.4796], ["As", "4a", 0.0172, 0.6239, 0.6766], ["O", "4a", 0.0082, 0.1078, 0.4271], ["O", "4a", 0.0108, 0.948, 0.9425], ["O", "4a", 0.0915, 0.7929, 0.5622], ["O", "4a", 0.2309, 0.1519, 0.7324], ["O", "4a", 0.2433, 0.6035, 0.791]], "relaxed_in": "r²SCAN", "starting_structure": "a measured one from the Crystallography Open Database"}, "ground_state": {"method": "r²SCAN", "program": "dft", "energy_above_hull_meV_per_atom": 0, "magnetic_order": "none"}, "notes_on_the_results": {"notes": ["In the vibration at 816 cm⁻¹, with the largest move of an atom taken as 0.1 Å, the first-order changes of length include 0.00 to +0.11 Å for As–O (1.69 to 1.71 Å long), −0.03 to 0.00 Å for Zn–O (1.94 to 2.24 Å long, and changing most at 2.24) and −0.04 to 0.00 Å for Ca–O (2.31 to 2.65 Å long, and changing most at 2.44).", "For the three strongest lines, the sites with at least 15% of the kinetic energy are: O3 (63%) and O5 (18%) in the A line at 816 cm⁻¹; H (94%) in the A line at 3417 cm⁻¹; O4 (33%), O5 (20%) and O2 (19%) in the A line at 798 cm⁻¹. An element's sites are numbered in the structure's order.", "Polar modes are given at their transverse frequencies, with only the Raman area that is scattered within about 15 cm⁻¹ of those. Their longitudinal and oblique waves scatter at other frequencies, up to 3451 cm⁻¹, and are left out of the lines, the total and the shares."]}, "run_times": {"this_property": ["r²SCAN DFPT Γ-point phonons, permittivity and Born charges with their ground state (36 atoms, 24 k-points, further k-points of its own for the field's response): 1.9 min on 16 vCPUs (AMD EPYC).", "r²SCAN DFPT Raman tensors and χ⁽²⁾ with their ground state (36 atoms, 18 k-points, 60-point k-mesh for the density and further k-points of its own for the field's response): 4.6 min on 16 vCPUs (Intel Xeon).", "Together these used 1.7 vCPU-hours."]}}